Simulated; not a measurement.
{"formula": "Zr5Zn3In", "space_group": "P6_3/mcm", "property": "relaxed structure and formation energy", "method": {"name": "r²SCAN", "program": "dft", "known_error": "On alloys and other crystals with few anions or none in our tests, it missed measured formation enthalpies by 0.05 eV per atom and volumes by 1.5% on average. Its competing phases and elements may have used any of our builds. Put on one zero, their energies agreed within 0.13 meV per atom in nine of ten, but about one magnetic run in fifty ended in another state."}, "notes": ["A learned potential took the relaxation's first steps, and DFT finished it. No distortion of lower symmetry was looked for, except any that an order of spins or orbitals brings, so the crystal may be unstable against one.", "The hull is built from a list of measured and predicted phases of these elements, in the same method. Most of those were relaxed by a learned potential and then loosely by DFT, which in a few left the potential's cell as it was.", "In our tests the cohesive energies of 22 transition metals missed by 0.4 eV per atom on average, and a compound carries its elements' errors in proportion.", "The states at the Fermi level are averaged over about 0.1 eV.", "A label such as Zr1 counts that element's sites, in the structure's order.", "The formation energy is relative to ω-Zr (lower in r²SCAN than its usual form), hcp Zn and tetragonal In.", "Our list of phases has no other structure of this formula, so none was compared."], "caution": "Some of these results are doubtful; see the notes after them.", "values": {"formation_energy_eV_per_atom": -0.25, "energy_above_hull_meV_per_atom": 82, "cohesive_energy_eV_per_atom": 4.17, "band_gap_eV": 0.0, "states_at_fermi_level_per_eV_per_atom": 0.76, "unenhanced_sommerfeld_coefficient_mJ_per_K2_per_mol_of_atoms": 1.79, "density_g_per_cm3": 7.11, "volume_Å3_per_atom": 19.9, "magnetic_order": "antiferromagnetic", "kind_of_order_is_decided_in_this_method": true, "net_moment_μB_per_formula_unit": 0.0, "dimensions_of_bonding": 3, "is_polar": false, "nearest_neighbours_Å": {"Zr–Zn": 2.73, "In–In": 2.93, "Zr–Zr": 2.93}, "neighbours": {"Zr1": "8 Zr (2 at 2.93 and 6 at 3.20 Å) and 6 Zn at 3.09 Å", "Zr2": "5 Zn (1 at 2.73, 2 at 2.84 and 2 at 2.94 Å), 2 In at 3.08 Å and 4 Zr at 3.20 Å", "Zn": "9 Zr at 2.73 to 3.09 Å and 2 In at 3.30 Å", "In": "2 In at 2.93 Å, 6 Zr at 3.08 Å and 6 Zn at 3.30 Å"}, "shortest_distances_of_other_pairs_Å": {"Zn–Zn": 3.84}, "lowest_mixture_of_other_formulas": [{"formula": "ZrZn", "space_group": "Pm-3m", "share_of_atoms": 0.622, "formation_energy_eV_per_atom": -0.322, "structure_is_from": "the Materials Project"}, {"formula": "Zr5ZnIn3", "space_group": "P6_3/mcm", "share_of_atoms": 0.2, "formation_energy_eV_per_atom": -0.392, "structure_is_by_analogy": true}, {"formula": "Zr3In", "space_group": "Pm-3m", "share_of_atoms": 0.178, "formation_energy_eV_per_atom": -0.298, "structure_is_from": "the Materials Project"}], "energy_above_that_mixture_meV_per_atom": 82}, "structure": {"cell": {"a": 8.401, "c": 5.859}, "sites": [["Zr", "4d", "1/3", "2/3", 0], ["Zr", "6g", 0.3229, 0, 0.25], ["Zn", "6g", 0.6477, 0, 0.25], ["In", "2b", 0, 0, 0]], "relaxed_in": "r²SCAN", "before_relaxation": {"source": "a calculated one from the Alexandria database", "space_group": "P6_3/mcm", "cell": {"a": 8.425, "c": 5.877}, "sites": [["Zr", "4d", "1/3", "2/3", 0], ["Zr", "6g", 0.3237, 0, 0.25], ["Zn", "6g", 0.6496, 0, 0.25], ["In", "2b", 0, 0, 0]]}}, "notes_on_the_results": {"notes": ["DFT often gives a metal weak moments that the real one lacks, so this one's may not be real."]}, "run_times": {"relaxation_and_ground_state": ["The learned potential PET-MAD, first guess at the structure, which DFT may not use (18 atoms): 15 s on 4 vCPUs (AMD EPYC).", "r²SCAN single point, 2 runs (18 atoms): 25 s (150 k-points, light settings) and 37 s (36 k-points, spin-polarised) on 4 vCPUs (Intel Xeon).", "r²SCAN single point, 49 runs (18 atoms, spin-polarised): from 13 s to 5.6 min (both of those: 150 k-points, light settings) on 16 vCPUs (Intel Xeon), summing to 70 min.", "r²SCAN relaxation, 2 runs (18 atoms, 175 k-points, spin-polarised, 5 steps): 36 to 39 s each on 16 vCPUs (Intel Xeon).", "r²SCAN single point, 3 runs (18 atoms, 150 k-points, spin-polarised, light settings): 2.2 to 15 min each on 16 vCPUs (Intel Xeon), summing to 31 min.", "r²SCAN single point with band energies (18 atoms, 324 k-points, bands at 96 k-points, spin-polarised): 73 s on 16 vCPUs (Intel Xeon).", "Together these used 28 vCPU-hours."]}}